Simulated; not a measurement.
{"film": "amorphous InGaZnO₄ (cooled at 270 K/ps)", "defect": "an oxygen vacancy", "method": "Plane-wave PAW DFT in VASP 6.6.1, with the potentials In_d, Ga_d_GW, Zn, O and H, at 450 eV, in a periodic amorphous cell of about 72 metal atoms, made self-consistent at the one k-point (¼, ¼, ¼). Each run begins with a rough one in PBEsol, which in a charged cell gives a BRMIX warning, as it starts from neutral atoms. Every run is a single point at a structure that r²SCAN relaxed in our DFT code, in a cell that a learned potential had quenched. A defect's structure is a minimum from a search about one site. It needn't be the lowest there, nor its charge the stable one. The cell has one defect for about 100 O, and a uniform background cancels any charge. Its O are matched to the perfect film's by the least movement, which also names any vacant site, and a distance from the defect is from the nearest of that site and its H. r²SCAN and LAK are meta-GGAs, and HSE06 is a screened hybrid. A shift is a core electron's binding energy, as XPS sees it, less its element's mean in the perfect cell. An initial-state shift has no hole, and is that of the depth of r²SCAN's 1s level, for the metals too. A shift with the hole comes from the cost in total energy of taking an electron from one atom's O 1s, In 3d, Ga 2p or Zn 2p shell and out of the cell, while the valence electrons relax, without spin, and the atoms and the other core electrons are held. That cost less the 1s level's depth is set against its mean over eight O, or two atoms of that metal, drawn at random from the perfect cell, and the difference is added to the initial-state shift. A defect's cell is aligned with the perfect one on the levels of the half of the atoms that lie furthest from the defect. The atoms described are any hydroxyl's O, the nearest metal to any H on metal and, where electrons are trapped, the nearby metal or pair of metals whose spheres gain most s electrons in r²SCAN. Beside an H, those must also match the metals that hold the electrons in our DFT code. If that leaves no O or no metal, the most changed one is added, which is that within 4 Å whose 1s level the defect moves most, up or down. In, Ga and Zn count as bonded to O within 2.65, 2.35 and 2.5 Å, and to H within 2.45, 2.2 and 2.25, and H to O within 1.3.", "film's_making": "The film is modelled by 8 cubic, periodic and stoichiometric cells of 168 atoms, with no surface and no hydrogen of their own. A learned potential cooled each from a melt, at 270 K/ps from 1,900 to 700 K, at no pressure. r²SCAN relaxed the cells to zero pressure, though a cube keeps a shear stress of about 1 GPa, and aged them: it put a vacancy (neutral, and +2) or a proton at each O, or a hydride beside each metal atom, relaxed, undid that and relaxed again, and kept any form that was over 0.04 eV lower with no O–O or metal–metal bond. A wider search can still find lower ones. A sputtered or ALD film isn't made so, and its structure may differ.", "known_errors": "An initial-state shift can have the wrong sign beside a defect: in our first 450 or so defects, r²SCAN's hole added 0.4 to 1.0 eV at a hydroxyl, and took 0.3 to 1.0 eV from a metal with trapped electrons, 0.2 ± 0.1 from a hydride's metal and 0.1 ± 0.2 from an O beside a vacancy. Beside a charged defect that was alone, with no free carriers, the shifts would be roughly 0.2 eV higher for each positive charge and lower for each negative one, which can be 100% of them, and that isn't added. The few drawn atoms leave the zero of the shifts with a hole unsure by about 0.04 eV, or 8% of a shift of 0.5 eV. In five defects' cells, a cutoff of 600 eV or four k-points moved r²SCAN's shifts by at most 0.01 eV, or 2% of their mean size. Between gases, such shifts were within about 5% of those of PySCF with all electrons, though each metal had only two or three gases. No larger cell was tried, and no second code has repeated a film.", "lab_check": "Against hydroxyls' measured O 1s shifts in eight crystalline hydroxides and oxyhydroxides, r²SCAN's were 14% (0.16 eV) off on average, mostly too small, which passes our bar of 25%. LAK's and HSE06's were 12% off. In amorphous InGaZnO₄, ZnGa₂O₄ and ZnAl₂O₄, seven separations of O 1s from a metal's line, less the same in that metal's own oxide, were 92% (0.23 eV) off in r²SCAN, which misses that bar, though the sources themselves scatter by 0.1 to 0.3 eV. The shifts of metal–metal bonds in GaSe and InSe had the right sign and were 33% too small, but are too few for a test. No shift at a vacancy or a hydride was checked.", "series": "XPS shifts: oxygen vacancies in amorphous InGaZnO₄ (cooled at 270 K/ps)", "cell": {"name": "cell 4, site 84", "atoms_with_no_defect": "In24 Ga24 Zn24 O96", "side_Å": 12.87, "film's_density_g/cm³": 5.75}, "charge": "0", "metals_about_the_vacant_site_in_the_perfect_film": "InGa2Zn", "atoms_within_4_Å_of_the_defect_or_described_below,_by_their_numbers_in_this_cell,_xyz_in_Å": "the vacant site: 0.00 0.00 0.00; Ga 37: 0.74 1.33 0.04; Zn 51: -0.08 -0.55 -1.64; O 89: -0.69 2.01 1.02; Ga 34: -1.98 0.70 1.07; In 20: 2.03 -1.13 0.96; O 110: 1.90 -1.32 -1.11; O 116: 1.90 0.85 1.53; O 155: -2.61 0.19 -0.59; O 78: -1.50 -0.35 2.56; O 136: 1.84 2.47 -0.96; O 102: -1.37 -2.07 -2.07; O 127: 0.93 -2.23 2.24; O 128: -0.14 0.62 -3.29; In 19: -2.86 -1.96 -0.51; O 83: -1.67 -2.97 1.11; Zn 70: 1.35 2.07 -2.81; Zn 56: 3.50 -0.32 -1.74", "about_this_form": ["In r²SCAN this form's highest filled level lies 0.3 to 0.7 eV under the conduction edge. "], "atoms": [{"line": "O 1s of atom 136", "is": "the most changed O within 4 Å", "neighbours_(and_how_many_O_each_metal_has)": "Ga at 1.86 Å (5 O), Ga at 1.87 Å (3 O), Zn at 1.95 Å (5 O)", "from_the_defect_Å": 3.23, "in_the_perfect_film": "Ga at 1.81 Å (4 O), Ga at 1.88 Å (5 O), Zn at 1.97 Å (5 O)", "moved_from_there_Å": 0.18, "initial-state_shift_in_r²SCAN_eV": -0.03, "of_which_the_change_from_the_perfect_film_eV": -0.47, "shift_with_the_hole_eV": {"r²SCAN": 0.05, "LAK": 0.05, "HSE06": 0.02}}, {"line": "Ga 2p of atom 37", "is": "a metal with a share of the trapped electrons", "neighbours": "O at 1.86, 1.87 and 1.95 Å; nearest metal Zn at 2.64 Å", "from_the_defect_Å": 1.52, "in_the_perfect_film": "O at 1.80, 1.81, 1.87 and 1.95 Å; nearest metal Ga at 2.83 Å", "moved_from_there_Å": 0.51, "s_electrons_gained_in_r²SCAN": 0.1, "initial-state_shift_in_r²SCAN_eV": -0.1, "of_which_the_change_from_the_perfect_film_eV": -0.22, "shift_with_the_hole_eV": {"r²SCAN": -0.7, "LAK": -0.74, "HSE06": -0.77}}, {"line": "Zn 2p of atom 51", "is": "a metal with a share of the trapped electrons", "neighbours": "O at 2.02, 2.04 and 2.19 Å; nearest metal Ga at 2.64 Å", "from_the_defect_Å": 1.73, "in_the_perfect_film": "O at 1.97, 1.98, 2.01 and 2.06 Å; nearest metal In at 3.23 Å", "moved_from_there_Å": 0.32, "s_electrons_gained_in_r²SCAN": 0.05, "initial-state_shift_in_r²SCAN_eV": 0.59, "of_which_the_change_from_the_perfect_film_eV": 0.56, "shift_with_the_hole_eV": {"r²SCAN": 0.05, "LAK": 0.04, "HSE06": 0.01}}], "other_atoms_within_4_Å": {"columns": "the atom (and its neighbours), its distance from the defect in Å, its initial-state shift in r²SCAN, and the change in that from the perfect film, in eV", "rows": ["O 89 (InGa2) 2.35 0.05 0.02", "Ga 34 (4 O, was 5 O) 2.35 0.11 0.15", "In 20 (4 O, was 5 O) 2.51 0.27 0.19", "O 110 (In2Zn2) 2.57 0.33 0.11", "O 116 (InGa2) 2.58 0.27 -0.01", "O 155 (InGa2) 2.68 0.25 0.27", "O 78 (Ga2Zn) 2.99 0.34 0.12", "O 102 (In2Zn2) 3.23 -0.05 -0.09", "O 127 (In2Ga) 3.30 -0.01 0.06", "O 128 (InGaZn2) 3.35 -0.01 -0.16", "In 19 (6 O) 3.50 0.18 -0.02", "O 83 (InGa2Zn) 3.58 0.27 -0.06", "Zn 70 (5 O) 3.74 -0.13 -0.04", "Zn 56 (4 O) 3.92 0.09 0.05"]}, "initial-state_shifts_in_r²SCAN_of_the_cell's_95_O": {"mean_change_from_the_perfect_film_of_the_10_within_4_Å_eV": -0.02, "greatest_eV": {"here": 0.66, "at_the_same_sites_in_the_perfect_film": 0.72}, "number_over_+0.8_eV": {"here": 0, "at_the_same_sites_in_the_perfect_film": 0}}, "mean_seconds_for_one_hole_on_16_vCPUs,_with_the_last_two_starting_from_r²SCAN's_orbitals": {"the start in PBEsol": 289, "r²SCAN": 552, "LAK": 734, "HSE06": 3015}, "run_times": ["r²SCAN ground state, with core levels and field gradients, in VASP, 2 runs (167 to 168 atoms): 773 to 898 s each on 16 vCPUs (Intel Xeon).", "single points with a core hole in r²SCAN, then LAK, then HSE06, in VASP, 3 runs (167 atoms): 3,507 to 6,017 s each on 16 vCPUs (AMD EPYC, Intel Xeon).", "LAK ground state, with core levels and field gradients, in VASP (167 atoms): 838 s on 16 vCPUs (AMD EPYC).", "HSE06 ground state, with core levels and field gradients, in VASP (167 atoms): 3,108 s on 16 vCPUs (AMD EPYC)."]}